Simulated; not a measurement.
{"formula": "Cu2Sb", "space_group": "P4/nmm", "property": "an error bar on a formation energy", "method": {"name": "BEEF-vdW's ensemble, starting from the crystal as relaxed in r²SCAN", "program": "VASP 6.6.1", "settings": {"compare": "elements"}, "run_in": "BEEF-vdW", "as_run": ["Energies in BEEF-vdW, by VASP. Each spread is one standard deviation over its ensemble of functionals, with the structures and densities held.", "The crystal was relaxed again in BEEF-vdW, without spin, as its ground state had no moments, and its volume grew by 6.4%."], "by_quantity": ["formation energy: BEEF-vdW, with its ensemble's spread"], "in_general": "The crystal, its elements and competing phases are relaxed in BEEF-vdW, which has an ensemble of variants (Wellendorff et al., 2012). All variants are GGAs with the same dispersion, so their spread misses shared errors. Of our 124 nonmagnetic compounds, 65% had a measured enthalpy within one spread. BEEF-vdW's formation enthalpies averaged 0.18 eV per atom too shallow for insulators, 0.12 for carbides, nitrides and borides, and about right for intermetallics. VASP gives the energies, their parts, forces and stresses, and ASE makes the ensemble's members from the parts. Our own scripts step the structures to their minima, take differences between phases, and work out the members' spread and shares."}, "notes": ["Energies in BEEF-vdW, by VASP. Each spread is one standard deviation over its ensemble of functionals, with the structures and densities held.", "It wasn't set against any competing phase."], "values": {"formation_energy_in_BEEF-vdW_in_eV_per_atom": 0.035, "spread_of_the_formation_energy_over_BEEF-vdW's_ensemble_in_eV_per_atom": 0.09}, "structure": {"origin_choice": 2, "cell": {"a": 3.999, "c": 6.057}, "sites": [["Cu", "2a", 0.75, 0.25, 0], ["Cu", "2c", 0.25, 0.25, 0.2654], ["Sb", "2c", 0.25, 0.25, 0.7016]], "relaxed_in": "r²SCAN", "starting_structure": "a measured one from the Crystallography Open Database"}, "notes_on_the_results": {"notes": ["The crystal was relaxed again in BEEF-vdW, without spin, as its ground state had no moments, and its volume grew by 6.4%.", "Formation energy: 0.035 eV per atom, with a spread of 0.090, from fcc Cu (space group Fm-3m) and rhombohedral Sb (space group R-3m)."], "on_the_method": {"uncertainty_of_the_calculation": {"formation energy": "0.09 eV per atom"}}}, "run_times": {"this_calculation": ["VASP, BEEF-vdW single point, 2 runs (6 atoms): 21 s (75 k-points, light settings) and 67 s (490 k-points) on 16 vCPUs (AMD EPYC).", "The learned potential PET-OMat, finite-difference Hessian to precondition DFT's relaxation, 2 runs (6 atoms): 9 to 11 s each on 4 vCPUs (AMD EPYC).", "VASP, BEEF-vdW relaxation, 2 runs (6 atoms): 94 s (192 k-points, 4 steps) and 2.8 min (490 k-points, 3 steps) on 16 vCPUs.", "VASP, BEEF-vdW single point with its error ensemble, 3 runs: from 12 s (1 atom, 20×20×20 k-mesh) to 79 s (2 atoms, 12×12×12 k-mesh) on 16 vCPUs, summing to 2.5 min.", "Together these used 2.2 vCPU-hours."]}}